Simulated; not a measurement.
{"formula": "In4Sn3O12", "space_group": "P1", "property": "Seebeck coefficient against doping and temperature", "of": {"carriers": "holes"}, "method": {"name": "Boltzmann equation at a constant relaxation time, on HSE06's bands with spin–orbit coupling, as our own script fitted them to its levels and r²SCAN's", "program": "The DFT code and BoltzTraP2 26.3.1"}, "notes": ["BoltzTraP2 interpolated the bands from 215 k-points that symmetry leaves distinct, and misses further points near the edges by about 3 meV.", "Each mass is that of one parabolic band with as many holes and the same conductivity or Seebeck coefficient.", "The values without an axis are for grains of all orientations side by side. In so low a symmetry the axes are the conductivity's principal ones, which are found anew at each doping and temperature.", "While one sign of carrier conducts, the coefficient depends on how the relaxation time changes with energy, and not on its length. The second set of values has scattering in proportion to the density of states, which in doped crystals missed measurements by more, nearly always falling short, and sometimes had the wrong sign.", "Doping only moves the Fermi level in the static crystal's bands, which is crude at 10²¹ per cm³. Phonon drag and polarons are left out, and whether the crystal can be so doped or so heated isn't calculated.", "The remaining notes are on the crystal's structure and ground state.", "The gap of an oxide of Zn, Cd, In or tetravalent Sn in r²SCAN is often half the real one."], "caution": "Some of these results are doubtful; see the notes after them.", "values": {"net_doping_per_cm3": [1e+18, 1e+19, 1e+20, 1e+21], "seebeck_coefficient_microvolt_per_K": {"300 K": [765, 567, 369, 178], "600 K": [830, 632, 434, 236], "900 K": [870, 671, 473, 275]}, "seebeck_coefficient_with_scattering_by_density_of_states_microvolt_per_K": {"300 K": [688, 490, 294, 117], "600 K": [785, 586, 389, 195], "900 K": [837, 639, 441, 245]}, "seebeck_coefficient_by_axis_microvolt_per_K": {"best conducting": {"300 K": [761, 563, 365, 174], "600 K": [824, 626, 428, 230], "900 K": [864, 666, 467, 270]}, "second": {"300 K": [764, 566, 369, 180], "600 K": [830, 631, 433, 235], "900 K": [866, 668, 469, 271]}, "third": {"300 K": [779, 581, 383, 186], "600 K": [845, 647, 448, 252], "900 K": [888, 690, 492, 294]}}, "conductivity_over_relaxation_time_1e18_per_ohm_m_s": {"300 K": [0.004, 0.04, 0.39, 3.5], "600 K": [0.0023, 0.023, 0.23, 2.1], "900 K": [0.0016, 0.016, 0.16, 1.5]}, "conductivity_over_relaxation_time_by_axis_1e18_per_ohm_m_s": {"best conducting": {"300 K": [0.0063, 0.063, 0.63, 5.6], "600 K": [0.0036, 0.036, 0.35, 3.3], "900 K": [0.0024, 0.024, 0.24, 2.2]}, "second": {"300 K": [0.0034, 0.034, 0.34, 3.1], "600 K": [0.002, 0.02, 0.2, 1.9], "900 K": [0.0014, 0.014, 0.14, 1.3]}, "third": {"300 K": [0.0021, 0.021, 0.21, 1.9], "600 K": [0.0014, 0.014, 0.14, 1.3], "900 K": [0.001, 0.01, 0.1, 0.98]}}, "fermi_level_below_the_valence_band_top_eV": {"300 K": [-0.17, -0.11, -0.05, 0.02], "600 K": [-0.4, -0.28, -0.16, -0.04], "900 K": [-0.65, -0.48, -0.3, -0.11]}, "conductivity_mass_in_electron_masses": {"300 K": [7.1, 7.1, 7.2, 8.0], "600 K": [12, 12, 12, 13], "900 K": [18, 18, 18, 19]}, "seebeck_mass_in_electron_masses": {"300 K": [8.2, 8.2, 8.2, 7.9], "600 K": [6.8, 6.8, 6.8, 6.5], "900 K": [6.1, 6.1, 6.1, 6.0]}, "highest_power_factor_over_relaxation_time_1e10_W_per_m_K2_s": {"300 K": 11, "600 K": 12, "900 K": 11}, "doping_at_that_power_factor_per_cm3": {"300 K": 1e+21, "600 K": 1e+21, "900 K": 1e+21}, "seebeck_coefficient_at_that_power_factor_microvolt_per_K": {"300 K": 181, "600 K": 236, "900 K": 275}, "gap_of_these_bands_eV": 2.75}, "structure": {"cell": {"a": 6.184, "b": 6.242, "c": 6.273, "alpha": 99.47, "beta": 99.46, "gamma": 99.46}, "sites": [["In", "1a", 0, 0, 0], ["In", "1a", 0.0924, 0.5525, 0.2547], ["In", "1a", 0.5343, 0.2897, 0.18], ["In", "1a", 0.7058, 0.8153, 0.4666], ["Sn", "1a", 0.2558, 0.0831, 0.5444], ["Sn", "1a", 0.3968, 0.6902, 0.8627], ["Sn", "1a", 0.7922, 0.3746, 0.7243], ["O", "1a", 0.0781, 0.5859, 0.9063], ["O", "1a", 0.2159, 0.2647, 0.294], ["O", "1a", 0.3022, 0.7595, 0.5544], ["O", "1a", 0.3403, 0.0032, 0.9568], ["O", "1a", 0.4521, 0.373, 0.7511], ["O", "1a", 0.478, 0.6252, 0.1739], ["O", "1a", 0.574, 0.105, 0.4609], ["O", "1a", 0.7147, 0.7684, 0.8058], ["O", "1a", 0.8106, 0.2736, 0.0248], ["O", "1a", 0.8144, 0.4975, 0.4479], ["O", "1a", 0.9856, 0.1179, 0.6822], ["O", "1a", 0.9841, 0.8667, 0.2874]], "relaxed_in": "r²SCAN", "starting_structure": "a calculated one from the Materials Project"}, "ground_state": {"method": "r²SCAN", "program": "dft", "energy_above_hull_meV_per_atom": 40, "magnetic_order": "none"}, "notes_on_the_results": {"notes": ["The holes are so heavy that they may hop rather than move in bands, which the calculation assumes.", "The bands are r²SCAN's, corrected by a fit to HSE06's own levels at 40 k-points. Near the edges the fit misses a point that is left out of it by about 4 meV, on average.", "The bands have a gap of 2.75 eV, against a gap of 1.79 eV in r²SCAN with spin–orbit coupling.", "Within 0.3 eV of their top, the valence bands have maxima at the zone-boundary point k = (0.5, 0, −0.5) (one valley), at the zone-boundary point k = (0, 0.5, −0.5) (one valley, with one spin, 0.07 eV lower), at a point near k = (−0.28, 0.37, 0.03) (2 valleys, 0.10 eV lower), at Γ (one valley, with one spin, 0.14 eV lower) and further off at other points. Here k is in the reciprocal axes of the conventional cell. Valleys with a barrier of under 15 meV between them count as one. Where the coupling parts the spins, a valley that is named for a point may lie beside it.", "The highest power factor is sought among the dopings of 10¹⁷ to 10²¹ per cm³ that give the coefficient the carriers' own sign, and leave the Fermi level within 0.5 eV of the gap. At 600 and 900 K it is still rising at one of those limits."], "on_the_method": {"known_error": "In our only tests with gaps over 1 eV in r²SCAN, on three oxides and TiCoSb, whose gaps reach 2.2 eV, it fell short of all 14 measured coefficients, typically by a third."}}, "run_times": {"this_property": ["r²SCAN+SOC single point with band energies, 7 runs (19 atoms, 48 k-points): from 27 s (bands at 8 k-points) to 60 s (bands at 83 k-points) on 16 vCPUs (AMD EPYC), summing to 4.8 min.", "Gaussian-process model of a hybrid's correction to the bands, 3 runs: 2 to 3 s each on 4 vCPUs (AMD EPYC), summing to 8 s.", "HSE06+SOC single point with band energies, 3 runs (19 atoms, 18 k-points, light settings): from 3.8 min (bands at 9 k-points) to 4.8 min (bands at 12 k-points) on 16 vCPUs (AMD EPYC), summing to 13 min.", "BoltzTraP2, band interpolation and Boltzmann transport (19 atoms, 30 bands, 215 irreducible k-points): 21 s on 4 vCPUs (AMD EPYC).", "BoltzTraP2, band interpolation and search for valleys (19 atoms, 30 bands, 215 irreducible k-points): 9 s on 4 vCPUs (AMD EPYC).", "Together these used 4.8 vCPU-hours."]}}